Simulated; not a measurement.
{"formula": "Hf4C2SbS", "space_group": "P-6m2", "property": "orbital make-up of the electronic states", "method": {"name": "r²SCAN, with Löwdin's projections of the states", "program": "our DFT code", "known_error": "In our tests on 61 crystals, our DFT code and VASP agreed within 0.05 eV on a centre and 1 point on a share nine times in ten, but another choice of orbitals often changes a share by 10 to 60% of itself, and typically moves a centre by 0.1 eV, or by 0.3 for an early metal's d and 0.7 for a metal's p."}, "notes": ["Our DFT code projects the states on free atoms' orbitals, made orthogonal by Löwdin's method, and our own script averages over energy, so counts and shares are approximate.", "A shell's centre is the mean energy of the middle 80% of its filled states, over all its element's atoms, and its marks are the means around their 10% and 90% points. Its count includes its share of the bonds, so a formally empty shell has one too.", "Energies are from the Fermi level, and states are counted down to −17 eV. A shell may have gaps between its marks, so its centre is a mean and needn't be a level. Weight in a distant band can pull a mark far out, and the centre too.", "Densities of states are of both spins, and are converged to about 5%, except beside narrow peaks and in dips. Those at the Fermi level are averaged over about 0.1 eV, so beside a steep edge they take in its tail.", "The rest of the states lies in shells that aren't named, such as most elements' outer s, or in no orbital, as between the atoms. Most metals' empty p shells aren't projected on, so their neighbours' counts and shares take in part of that weight.", "These states are calculated without spin–orbit coupling, which would split Hf 5d and Sb 5p."], "structure": {"cell": {"a": 3.398, "c": 12.864}, "sites": [["Hf", "2g", 0, 0, 0.3598], ["Hf", "2h", "1/3", "2/3", 0.1735], ["C", "2i", "2/3", "1/3", 0.2676], ["Sb", "1a", 0, 0, 0], ["S", "1d", "1/3", "2/3", 0.5]], "relaxed_in": "r²SCAN", "starting_structure": "a calculated one from the Open Quantum Materials Database"}, "values": {"filled_shells": {"Hf 5d": {"electrons_per_atom": 3.0, "centre_eV": -3.79, "lower_mark_eV": null, "upper_mark_eV": -0.6}, "C 2p": {"electrons_per_atom": 3.4, "centre_eV": -3.88, "lower_mark_eV": -5.6, "upper_mark_eV": -3.0}, "Sb 5s": {"electrons_per_atom": 1.5, "centre_eV": -10.11, "lower_mark_eV": -12.0, "upper_mark_eV": -5.8}, "Sb 5p": {"electrons_per_atom": 3.5, "centre_eV": -3.66, "lower_mark_eV": -6.8, "upper_mark_eV": -0.8}, "S 3p": {"electrons_per_atom": 4.6, "centre_eV": -5.52, "lower_mark_eV": -7.2, "upper_mark_eV": -3.4}}, "states_at_the_fermi_level_per_eV_per_atom": 0.32, "mean_states_per_eV_per_atom_in_ranges_from_the_fermi_level": {"−1.5 to 0 eV": 0.3, "−0.3 to 0 eV": 0.31, "0 to 0.3 eV": 0.27, "0 to 1.5 eV": 0.34}, "shares_at_the_fermi_level_percent": {"Hf 5d": 60, "Sb 5p": 28, "C 2p": 5, "S 3p": 1, "Sb 5s": 1, "the rest": 4}, "states_at_the_fermi_level_per_eV_per_atom_of_its_element": {"Hf 5d": 0.38, "C 2p": 0.065, "Sb 5s": 0.017, "Sb 5p": 0.72, "S 3p": 0.029}}, "ground_state": {"method": "r²SCAN", "program": "our DFT code", "energy_above_hull_meV_per_atom": 20, "magnetic_order": "none"}, "notes_on_the_results": {"notes": ["Part of Hf 5d lies far down, among the s bands, which pull its lower mark down to −9.8 eV, so that isn't given as a value.", "Within 1.5 eV of the Fermi level the density of states, per eV and atom and averaged over about 0.1 eV, is highest (0.45) at +1.25 eV. Within 1.5 eV of the Fermi level it is lowest (0.21) at −1.45 eV."]}, "run_times": {"this_property": ["Our DFT code, r²SCAN single point with density of states (8 atoms, 432 k-points, 2,420-point k-mesh for the density of states): 69 s on 4 vCPUs (AMD EPYC)."]}}